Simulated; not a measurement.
{"formula": "NiRu4Ir7", "space_group": "P-1", "property": "Bader charges", "method": {"name": "r²SCAN, with Bader's analysis of the density", "program": "our DFT code", "known_error": "In our tests on over 100 crystals, our DFT code's and VASP's mean charges of an element differed by 0.01 e in the median, and by about 0.3 e at most, in perchlorates, where our DFT code's match a calculation with all the electrons."}, "notes": ["A Bader charge is not an oxidation state: in a salt it's usually smaller, and in an alloy it also counts how the atoms share the space.", "Our own script averages the atoms' charges, and gives any maximum of the density on a bond between two like atoms of a non-metal or metalloid to those atoms.", "Electrons between the atoms, as in an electride, count as an atom's unless the density has a maximum there.", "The values leave out spin–orbit coupling."], "caution": "The crystal's structure or ground state is in some doubt; see the notes after the results.", "structure": {"cell": {"a": 4.649, "b": 5.372, "c": 7.116, "alpha": 100.92, "beta": 109.04, "gamma": 90.04}, "sites": [["Ni", "1a", 0, 0, 0], ["Ru", "2i", 0.0007, 0.8336, 0.3365], ["Ru", "2i", 0.4995, 0.5834, 0.3333], ["Ir", "1c", 0, 0.5, 0], ["Ir", "2i", 0.0027, 0.3336, 0.3384], ["Ir", "2i", 0.497, 0.2493, 0.9992], ["Ir", "2i", 0.5, 0.9177, 0.6662]], "relaxed_in": "r²SCAN", "starting_structure": "a calculated one from the Alexandria database"}, "values": {"mean_charges_e": {"Ni": 0.29, "Ru": 0.27, "Ir": -0.2}, "mean_basin_volumes_Å3": {"Ni": 10.0, "Ru": 12.7, "Ir": 14.9}}, "ground_state": {"method": "r²SCAN", "program": "our DFT code", "energy_above_hull_meV_per_atom": 35, "magnetic_order": "antiferromagnetic", "kind_of_order_is_decided_in_this_method": false}, "notes_on_the_results": {"notes": ["The remaining notes are on the crystal's structure and ground state.", "The magnetic order is undecided, since the lowest states are too close to rank with confidence. Only some starts reach its moments, and DFT often gives such a metal moments that the real one lacks, so this one's may not be real.", "The moments vanish in a run with spin–orbit coupling, so the magnetic order that is given may exist only without it."]}, "run_times": {"this_property": ["Our DFT code, r²SCAN single point with Bader charges (24 atoms, 312 k-points, spin-polarised): 2.9 min on 16 vCPUs (AMD EPYC)."]}}